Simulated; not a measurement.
{"formula": "Zr4TiCu", "space_group": "P4/mmm", "property": "magnetic moments under pressure", "method": {"name": "r²SCAN, from cells of slightly less and more volume with the shape and atoms relaxed, at 0 K", "program": "dft", "known_error": "In our tests of r²SCAN on three strongly magnetic metals, the net moment's fall with pressure was within 12% of the measured one in two of them, but three times too small in YFe₂, and in 29 crystals whose d ln m/d ln V was 1 or more, another meta-GGA found no magnetic order in half, and typically differed by a factor of two in the rest."}, "notes": ["The remaining notes are on the crystal's structure and ground state.", "r²SCAN can give a metal moments that are too large, or that the real one lacks, and can choose the wrong order."], "values": {"log_moment_slope_with_log_volume": 1.72, "hydrostatic_bulk_modulus_GPa": 97.9}, "structure": {"cell": {"a": 3.229, "c": 11.795}, "sites": [["Zr", "2g", 0, 0, 0.355], ["Zr", "2h", 0.5, 0.5, 0.1701], ["Ti", "1a", 0, 0, 0], ["Cu", "1d", 0.5, 0.5, 0.5]], "relaxed_in": "r²SCAN", "starting_structure": "a calculated one from the Alexandria database"}, "ground_state": {"method": "r²SCAN", "program": "dft", "energy_above_hull_meV_per_atom": 54, "magnetic_order": "antiferromagnetic"}, "notes_on_the_results": {"notes": ["With 2% less and more volume (steps of 0.02 in ln V), and the shape and atoms relaxed, in the same magnetic order, the pressure changes by +2.02 and −1.89 GPa, which is a bulk modulus of 97.9 GPa. Each 1% of volume changes a by 0.28% and c by 0.45%.", "The integral of the spin density's size, which is 0.35 μB per atom, changes by −3.41% when squeezed and by +3.48% when stretched, so d ln m/d ln V is 1.72."]}, "run_times": {"this_property": ["r²SCAN relaxation in a fixed cell, 7 runs (12 atoms, 384 k-points, spin-polarised): from 14 s (2 steps) to 85 s (4 steps) on 16 vCPUs, summing to 5.3 min."]}}